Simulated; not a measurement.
{"property": "adsorption energy", "adsorbate": "SiHMe3", "adsorbate_name": "trimethylsilane", "adsorbate_formula": "C3H10Si", "surface": "Ru(0001), with a full layer of H in fcc hollows", "series": ["Adsorption of trimethylsilyl compounds, Me3SiX, on Ru(0001), with a full layer of H in fcc hollows, changing the group X", "Adsorption of the methylsilanes on Ru(0001), with a full layer of H in fcc hollows, changing the number of methyl groups", "Adsorption of SiHMe3 on Ru(0001), changing how the surface is ended"], "definition": "The energy of the slab with one adsorbate, less those of the relaxed clean slab and the free adsorbate, so that a negative one means binding. It has no zero-point, thermal or spin–orbit term.", "method": "Plane-wave PAW DFT, with a dipole correction and Gaussian smearing of 0.2 eV, extrapolated to none. r²SCAN+rVV10 relaxed the slabs at a cutoff of 570 eV with a shifted 2×2 mesh, and their energies are single points with a shifted 3×3 mesh. rev-vdW-DF2 and vdW-DF2 each relaxed the lowest structure and its references again, with no search of its own (so a looser form may be lower in it) and with the slab scaled to its own lattice, at 510 eV (570 for vdW-DF2). The free adsorbate is in a box, at Γ with 0.01 eV of smearing, relaxed from a conformer that the learned potential OrbMol chose. The DFT code's cutoffs are the middle of a smooth edge, and its single points have its search for lower electronic states. The slab's runs have no spin.", "slab": "The slab was cut from the bulk crystal, with 4 atomic layers. The lowest 2 are held at the bulk's places. Its cell has 64 Ru and 16 H, and one adsorbate on one side, which is 0.99 per nm².", "search": "The learned potential PET-MAD with D3 and another learned potential proposed poses from 240 starts and 48 further moves. DFT took a few steps in 10 trials, and went on to relax 4. The search was for the whole molecule, and didn't look for its reactions, whose products may lie much lower. Starts were put in contact, so a barrier may lie between the gas and a structure here.", "known_errors": "This sort of face wasn't checked against measurements. On others r²SCAN+rVV10 mostly bound small adsorbates too strongly, with mean errors of 23% for atoms, radicals and CO on bare metals, 31% for other molecules there and 41% on bare conducting compounds. Against the RPA on its own structures, on Cu, Ru, Mo and TiN, r²SCAN+rVV10 bound molecules more strongly by 0.42 eV on average (44%, in 38 cases), and atoms and radicals by 0.45 eV (12%, in 17). rev-vdW-DF2 did so by 21% and 13%. In 70 random cases, two searches that were at least as thorough as this one differed by over 0.05 eV in five (by up to 1.2 eV, or about 50%), and in a sixth only one of them found a minimum with the molecule whole. So a lower structure is missed in a few per cent or more. In 25 cases, 1.3 to 2 times the area moved the energy by 0.02 eV on average (1%), and 0.19 at most. On ten metallic faces two more held layers moved CO's and O's energies by 0.06 eV on average (2%), and by 0.13 at most.", "adsorption_energy_eV": {"r²SCAN+rVV10": -0.38, "rev-vdW-DF2": -0.33, "vdW-DF2": -0.32}, "agreement": "The 3 functionals agree on the sign. They span 0.06 eV, or 16% of r²SCAN+rVV10's value.", "in_r²SCAN+rVV10": {"geometry": {"about": "A bond here is a distance within 0.4 Å of the sum of two covalent radii, or 0.3 Å with H.", "binding": "No atom of it is within bonding distance of the surface, and it has no ordinary hydrogen bond.", "pair_that_comes_nearest_to_a_bond_ang": {"adsorbate H to surface Ru": 3.03}, "height_of_its_lowest_C_over_the_outermost_Ru_ang": 4.07, "largest_move_in_the_slab_but_for_H_ang": {"Ru": 0.0}, "shortest_distance_to_its_periodic_images_ang": 5.9}, "parts_of_the_energy_eV": {"straining_the_slab": 0.0, "straining_the_adsorbate": 0.0, "between_its_periodic_images_without_the_slab": 0.0, "joining_the_two_in_those_shapes": -0.38}, "rVV10's_term_within_the_whole_eV": -0.31, "bader_charges_e": {"net_on_the_adsorbate's_atoms": -0.01}, "dipole_of_the_free_adsorbate_debye": 0.62, "work_function_clean_and_covered_eV": [5.08, 4.79], "d_band_centre_of_the_clean_site_from_the_fermi_level_eV": {"Ru": -1.82}, "other_relaxed_structures": [{"binding": "1 of its H is bonded to 1 Ru of the surface.", "closest_bonds": ["adsorbate H (which had bonds to 1 Si) to surface Ru (which had 3 H among its neighbours), 1.99 Å"], "energy_from_the_same_zero_eV": -0.36}], "structure": {"about": "In Å, from the slab's nearest atom, with z along the outward normal.", "cell_ang": [[10.788, 0.0, 0.0], [-5.394, 9.343, 0.0], [0.0, 0.0, 28.0]], "adsorbate": ["Si 2.09 1.22 3.15", "H 1.26 0.73 2.00", "C 3.78 0.42 3.04", "H 3.71 -0.67 2.98", "H 4.38 0.67 3.92", "H 4.32 0.77 2.16", "C 1.23 0.72 4.73", "H 1.12 -0.37 4.80", "H 0.23 1.16 4.80", "H 1.80 1.05 5.61", "C 2.23 3.08 3.04", "H 1.25 3.56 2.97", "H 2.75 3.48 3.92", "H 2.81 3.38 2.16"], "nearest_atoms_of_the_slab": ["H 0.00 0.00 0.00", "H 2.72 4.69 0.00", "H 5.42 0.01 0.00", "H 1.37 2.37 0.00", "H 2.74 0.00 0.00", "H 4.07 2.35 0.01", "Ru 1.37 0.79 -1.03", "Ru 2.72 3.13 -1.03", "Ru 4.06 0.79 -1.03", "H 0.02 4.68 0.01", "H 4.07 -2.32 0.01", "H 6.76 2.35 0.01", "H 5.42 4.68 0.01", "H -1.32 2.35 0.01", "H 1.37 -2.31 0.01"]}}, "as_the_other_functionals_relaxed_it": {"rev-vdW-DF2": {"lattice_longer_by_percent": 0.5, "distance_from_its_H_to_Ru_ang": 3.07}, "vdW-DF2": {"lattice_longer_by_percent": 3.6, "distance_from_its_H_to_Ru_ang": 3.32}}, "orbital_levels_from_the_vacuum_eV": {"about": "An empty level within 1.2 eV of the vacuum is left out.", "r²SCAN+rVV10": {"free_adsorbate": {"highest_filled": -7.49}}}, "runs_below": "They are those on the slab with its adsorbate, and any that ran out of memory. The references' had like inputs, and are left out with their warnings. The first steps were stopped after six on purpose, which the DFT code can call a failure.", "run_times": ["relaxations with a learned potential, and not DFT (94 atoms): 14 s on one shared H100.", "search for poses with the learned potential PET-MAD-S 1.6.0 and D3 (94 atoms): 1,008 s on 16 vCPUs (AMD EPYC).", "r²SCAN+rVV10 first steps from several poses in the DFT code, 3 runs (94 atoms): 512 to 1,401 s each on 8 vCPUs (AMD EPYC, Intel Xeon).", "r²SCAN+rVV10 relaxation, 3 runs (94 atoms): 80 to 187 s each on 8 vCPUs (AMD EPYC, Intel Xeon).", "r²SCAN+rVV10 single point, 4 runs (94 atoms): 497 to 854 s each on 8 vCPUs (AMD EPYC, Intel Xeon).", "rev-vdW-DF2 relaxation (94 atoms): 130 s on 8 vCPUs (AMD EPYC).", "rev-vdW-DF2 single point (94 atoms): 333 s on 8 vCPUs (Intel Xeon).", "vdW-DF2 relaxation (94 atoms): 300 s on 8 vCPUs (AMD EPYC).", "vdW-DF2 single point (94 atoms): 110 s on 8 vCPUs (AMD EPYC)."]}